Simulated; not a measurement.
{"formula": "TmSc2In3Te6", "space_group": "C2/m", "property": "band gap", "method": {"name": "HSE06, without phonons or spin–orbit coupling", "program": "our DFT code", "known_error": "In our tests HSE06 closed several narrow gaps, of up to 0.3 eV, and an optical one of 0.75 eV. A zero can also be false where the real crystal has a lower symmetry."}, "notes": ["The calculation keeps the crystal's symmetry, so it could miss a gap that needs orbitals or charges to order, or atoms to pair.", "The remaining notes are on the crystal's structure and ground state.", "Tm is calculated as trivalent, with its 4f electrons held in the core, so their moment and levels are left out. Its PAW file is pslibrary's, regenerated with an added f projector that was set by agreement with VASP.", "The ground state's values with spin–orbit coupling are our DFT code's without it, plus the changes that VASP finds in r²SCAN, since our DFT code can't add it with our PAW files that hold 4f electrons in the core."], "caution": "Some of these results are doubtful; see the notes after them.", "structure": {"cell": {"a": 7.344, "b": 12.711, "c": 8.293, "beta": 107.16}, "sites": [["Tm", "2a", 0, 0, 0], ["Sc", "4g", 0, 0.3329, 0], ["In", "2d", 0, 0.5, 0.5], ["In", "4h", 0, 0.1633, 0.5], ["Te", "4i", 0.2709, 0, 0.7882], ["Te", "8j", 0.2423, 0.1706, 0.2153]], "relaxed_in": "r²SCAN+rVV10", "starting_structure": "a calculated one from the Alexandria database"}, "values": {"band_gap_eV": 0.0}, "ground_state": {"method": "r²SCAN+rVV10", "program": "our DFT code", "energy_above_hull_meV_per_atom": 25, "band_gap_eV": 0.0, "band_gap_with_spin_orbit_eV": 0.0, "magnetic_order_without_4f_moments": "none"}, "notes_on_the_results": {"notes": ["The valence and conduction bands overlap, by at least 0.15 eV.", "With spin–orbit coupling a gap may open where bands touch or cross."]}, "run_times": {"this_property": ["Our DFT code, HSE06 single point with band energies (12 atoms, 45 k-points, bands at 7 k-points): 8.7 min on 16 vCPUs (Intel Xeon)."]}}